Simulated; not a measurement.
{"formula": "Cs2U3OsO12", "space_group": "R-3m", "property": "Bader charges", "method": {"name": "r²SCAN, with Bader's analysis of the density", "program": "our DFT code", "known_error": "In our tests on over 100 crystals, our DFT code's and VASP's mean charges of an element differed by 0.01 e in the median, and by about 0.3 e at most, in perchlorates, where our DFT code's match a calculation with all the electrons."}, "notes": ["Sites are numbered by element in the order of the structure's list, and are given only where an element's atoms differ by 0.05 e or more.", "A range is over the atoms of one site, which the magnetic order or its distortion makes unlike.", "A Bader charge is not an oxidation state: in a salt it's usually smaller, and in an alloy it also counts how the atoms share the space.", "Our own script averages the atoms' charges, and gives any maximum of the density on a bond between two like atoms of a non-metal or metalloid to those atoms.", "Electrons between the atoms, as in an electride, count as an atom's unless the density has a maximum there.", "The values leave out spin–orbit coupling.", "The remaining notes are on the crystal's structure and ground state.", "A partly filled 5f shell has several states in r²SCAN, and a calculation can end in one that is up to 0.1 eV per atom above the lowest, with another gap and another ranking of the magnetic orders.", "The ground state's moments on uranium are the spins alone, without the orbital moments that spin–orbit coupling brings. The real moments on uranium, and their order, may be quite different, or they may vanish.", "Without a U, r²SCAN can turn an insulating oxide or halide with moments into a metal.", "The magnetic orders were compared without spin–orbit coupling, which is strong on Os, and can change which is lowest.", "r²SCAN can give a metal moments that are too large, or that the real one lacks, and can choose the wrong order."], "caution": "The crystal's structure or ground state is in some doubt; see the notes after the results.", "values": {"mean_charges_e": {"Cs": 0.92, "U": 2.97, "Os": 2.5, "O": -1.1}, "charges_of_unlike_sites_e": {"U": {"from": 2.94, "to": 3.02}, "O1": -1.07, "O2": -1.14}, "mean_basin_volumes_Å3": {"Cs": 40.5, "U": 14.7, "Os": 10.6, "O": 15.9}}, "structure": {"cell": {"a": 7.861, "c": 18.331}, "sites": [["Cs", "6c", 0, 0, 0.3716], ["U", "9d", 0.5, 0, 0.5], ["Os", "3a", 0, 0, 0], ["O", "18h", 0.1174, 0.8826, 0.9403], ["O", "18h", 0.1273, 0.8727, 0.1939]], "relaxed_in": "r²SCAN", "starting_structure": "a calculated one from the Alexandria database"}, "ground_state": {"method": "r²SCAN", "program": "our DFT code", "energy_above_hull_meV_per_atom": 20, "magnetic_order": "antiferromagnetic", "kind_of_order_is_decided_in_this_method": false}, "notes_on_the_results": {"notes": ["The remaining notes are on the crystal's structure and ground state.", "The magnetic order is undecided, since the lowest states are too close to rank with confidence.", "In its magnetic order, a distortion strains the crystal by up to 0.3% and shifts atoms by up to 0.03 Å, which is averaged out in the structure that is given.", "The ground state's Fermi level lies less than 0.1 eV above a gap of about 0.6 eV, with 2 electrons between them for every 36 atoms, and less than 0.1 eV below a gap of about 0.3 eV, with 2 holes between them for every 36 atoms. r²SCAN puts the filled 5f levels of uranium too high and the empty ones too low, which can close a gap."]}, "run_times": {"this_property": ["Our DFT code, r²SCAN single point with Bader charges (36 atoms, 160 k-points, spin-polarised): 4.8 min on 16 vCPUs (Intel Xeon)."]}}